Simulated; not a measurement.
{"material": "Fm-3m CaF₂(111) on Fm-3m NiSi₂(111)", "what": "A dielectric film's permittivity, and the inverse capacitance of its ideal interface, calculated in r²SCAN+rVV10", "check_against_measurements": "The interface capacitance from this method failed its check against measurements, so it is only an ideal, abrupt interface's and shouldn't be taken for a real device's. On six measured capacitors it did worse than guessing, being about 60 m²/F too low for two of amorphous Al₂O₃, for which sapphire stood in, and from 7 too low to 9 too high for the others. The permittivities were far better than guessing, but also missed the bars that were set beforehand: the static one through a few crystals with soft modes, and the electronic one narrowly.", "cell": {"method": "Both lattices are from r²SCAN+rVV10 in VASP, and the electrode is strained to fit the film. This is the pair's smallest fit, whose faces needn't be those that would grow. The learned potential PET-MAD, with D3's dispersion, relaxed 32 placings and chose the endings and how the two lie. r²SCAN+rVV10 in our DFT code then relaxed the stack to 0.01 eV/Å, within any symmetry that it nearly had, and with the electrode's last 3 Å held where that potential left it. The DFT runs have no spin. It wasn't searched for unstable modes, and nothing tests whether the two would react.", "film": {"bulk_lattice_lengths_A": [5.427, 5.427, 5.427], "atoms": 21, "thickness_between_outer_atoms_A": 20.2, "plane_at_the_interface_before_relaxing": "1 F"}, "electrode": {"bulk_lattice_lengths_A": [5.375, 5.375, 5.375], "atoms": 12, "thickness_between_outer_atoms_A": 10.6, "plane_at_the_interface_before_relaxing": "1 Si", "strain_in_the_plane": "+1.0% and +1.0%"}, "shortest_distance_across": "2.48 Å, from the electrode's Si to the film's F"}, "definitions": "The permittivity is along the film's normal. For a film of thickness t, 1/C per area is t/(ε ε₀) plus this one interface's inverse capacitance, and a capacitor's other interface adds its own. t counts from where the film would begin if all its atoms had the density of its middle, and each Å by which that plane is moved into the film adds 11.29/ε m²/F. A negative value only means that the film acts thinner than t. The added oxide thickness is the same quantity in Å of SiO₂. The electrode's imperfect screening is included. A small part of that, the Fermi level's rise within its bands, was worked out from its levels outside the program. Here t counts from 1.62 Å above the electrode's highest atom. Our DFT code's own output counts t from the input's dielectric_boundary, midway between the two sides, and lacks that small part, so it prints another value.", "with_relaxed_ions": {"method": "r²SCAN+rVV10, on 8×8 k-points with 0.15 eV of Gaussian smearing. A charged sheet over the film draws in 3×10¹² electrons per cm², and the values come from a straight line through the potential's change in the film. The ions relax in its field, at 0 K, with the film free along its normal and in shear but clamped in its plane. Constant forces cancel those that the first relaxation left.", "program": "Our DFT code (PAW, 500 eV)", "known_error": "The permittivity was a median of 4% from measurements at room temperature, on 39 crystals, but four of the five measured above 30 came out 18 to 110% too high. The inverse capacitance failed its check, and in trials on about 40 stacks a thicker film, a tighter relaxation or an electrode's finer k-mesh moved it by up to 0.8 m²/F, but for one that then fell into another structure.", "warnings": ["Some of these results are doubtful; see the notes after them."], "errors_from_the_lines_bend_and_any_leak_alone": {"permittivity": 0.01, "inverse_capacitance_m2_per_F": 0.04}, "static_permittivity": 6.9, "inverse_interface_capacitance_m2_per_F": -20.2, "added_oxide_thickness_A": -7.0, "notes_on_the_results": {"warnings": ["Relaxing the ions changes the inverse capacitance by 23 m²/F. So large a step can come from a soft shift of the whole film, which depends on this cell's own bonding."]}}, "with_frozen_ions": {"method": "r²SCAN+rVV10, on 8×8 k-points with 0.15 eV of Gaussian smearing. A charged sheet over the film draws in 3×10¹² electrons per cm², and the values come from a straight line through the potential's change in the film. The ions are frozen.", "program": "Our DFT code (PAW, 500 eV)", "known_error": "The permittivity was 5% too high on average, against 36 measured crystals. This inverse capacitance wasn't compared with measurements. A k-mesh twice as fine moved it by up to 0.3 m²/F on ten electrodes. VASP repeated it within 0.5 on five of the six stacks that had a value in both codes.", "errors_from_the_lines_bend_and_any_leak_alone": {"permittivity": 0.0004, "inverse_capacitance_m2_per_F": 0.01}, "electronic_permittivity": 2.21, "inverse_interface_capacitance_m2_per_F": 3.1, "added_oxide_thickness_A": 1.1}, "bulk_crystal": {"method": "The dielectric response of the film's bulk crystal in r²SCAN+rVV10, along the film's normal, at 0 K and in a fixed cell", "program": "our DFT code", "known_error": "Against measurements, the electronic value was 5% too high on average (41 crystals). The static one was a median of 5% off (43), but up to 60% too high where a mode is soft, and over three times too high in rutile.", "pressure_at_this_lattice_GPa": -0.5, "static_permittivity": 7.05, "electronic_permittivity": 2.2}, "structure": {"about": "As relaxed above. The first 21 atoms are the film's.", "cell_in_the_plane_A": [[3.837, 0.0], [-1.919, 3.323]], "symbols": "F Ca F F Ca F F Ca F F Ca F F Ca F F Ca F F Ca F Si Ni Si Si Ni Si Si Ni Si Si Ni Si", "positions_A": "0.01 2.21 39.33; -1.91 3.32 38.53; 1.92 1.10 37.75; -1.91 3.32 36.20; 1.92 1.10 35.42; 0.01 2.21 34.64; 1.92 1.10 33.07; 0.01 2.21 32.29; 0.01 0.00 31.52; 0.01 2.21 29.95; 0.01 0.00 29.17; 1.92 1.10 28.40; 0.01 0.00 26.83; 1.92 1.10 26.05; 0.01 2.21 25.27; 1.92 1.10 23.71; 0.01 2.21 22.93; 0.01 0.00 22.15; 0.01 2.21 20.60; 0.01 0.00 19.82; 1.92 1.10 19.11; 0.01 2.21 6.00; -1.91 3.32 6.75; 1.92 1.10 7.45; -1.91 3.32 9.03; 1.92 1.10 9.80; 0.01 2.21 10.57; 1.92 1.10 12.12; 0.01 2.21 12.90; -1.91 3.32 13.67; 0.01 2.21 15.24; -1.91 3.32 15.99; 1.92 1.10 16.63"}, "run_times": ["structure search with the learned potential PET-MAD and D3 (33 atoms): 119 s on 16 vCPUs (AMD EPYC).", "r²SCAN+rVV10 relaxation of the stack in our DFT code (33 atoms): 60 s on 16 vCPUs (AMD EPYC).", "r²SCAN+rVV10 gating of the stack with frozen ions in our DFT code (33 atoms): 53 s on 16 vCPUs (AMD EPYC).", "r²SCAN+rVV10 gating of the stack with relaxed ions in our DFT code (33 atoms): 222 s on 16 vCPUs (AMD EPYC).", "r²SCAN+rVV10 dielectric response of the bulk crystal in our DFT code (3 atoms): 15 s on 16 vCPUs (AMD EPYC)."]}